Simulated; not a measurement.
{"formula": "MgCuAs", "space_group": "P4/nmm", "property": "point defect", "of": {"defect": "Ni on Mg's site"}, "method": {"name": "r²SCAN supercell at one k-point, searched from several starting structures in PBEsol, corrected for its size, and set against HSE06's band edges", "program": "VASP 6.6.1, with our DFT code for the band edges and the permittivity, and pydefect 0.10.1 for the correction", "known_error": "Twenty-nine levels of Ti to Cu, nearly all in tetrahedral semiconductors, were 0.2 eV from measured ones on average, but both in gaps of over 3.5 eV were 0.8 too high; formation energies were 0.5 eV off for Schottky and Frenkel pairs, nearly all in halides, and a like calculation of neutral oxygen vacancies was 0.8 eV off."}, "notes": ["Charges from +2 to −2 were calculated, in a supercell of 48 atoms whose images lie 10.1 Å apart. There, at one mean-value k-point, away from Γ, VASP relaxed 25 defect structures with PBEsol, and then, with r²SCAN, the best at each charge that the defect held. A relaxation stops, often at its first step in the second functional, once it is predicted to gain under 4 meV more in the first or 8 meV in the second, and that gain is counted. One that runs out of steps may have up to 50 meV left. The size correction (after Kumagai and Oba) uses a static permittivity of 22 to 26 by axis, from our DFT code's perturbation theory with r²SCAN. That functional gives this crystal a direct gap of only 0.12 eV, so the permittivity is a rough one, from a coarse k-mesh that avoids the points of high symmetry.", "Aligned by the mean electrostatic potential, HSE06's valence-band top lies 0.32 eV below r²SCAN's, and its conduction-band bottom 0.18 eV below r²SCAN's, whose gap is 0.10 eV with the supercell's settings. Unless it is said below, a deep level stays put while those edges move, so its depth changes by that edge's shift.", "The remaining notes are on the crystal's structure and ground state.", "A real form can lie above another if it is made at high pressure or temperature. DFT can also misrank two forms, as r²SCAN puts rutile above anatase, and hcp Co above bcc."], "caution": "Some of these results are doubtful; see the notes after them.", "values": {"host_band_gap_eV": 0.23, "stable_charges": [0, -1, -2], "transition_levels": [{"charges": "0/-1", "above_valence_band_eV": 0.1, "below_conduction_band_eV": 0.13}, {"charges": "-1/-2", "above_valence_band_eV": 0.1, "below_conduction_band_eV": 0.12}], "formation_energy_with_fermi_level_at_valence_band_top_eV": {"+1": 2.1, "0": 1.4, "-1": 1.5, "-2": 1.6}, "formation_energy_with_fermi_level_in_mid_gap_eV": 1.37, "growth_for_these_energies": {"favours_the_defect": "most", "chemical_potentials_from_elements_at_0_K_eV": {"Ni": -0.72, "Mg": -1.28}, "in_equilibrium_with": ["the phases into which the crystal would decompose, in its place", "solid Mg₃As₂ from the Materials Project", "solid MgAs₄ from the Materials Project", "solid NiAs₂ from the Materials Project"]}, "unpaired_electrons": {"0": 2, "-1": 1, "-2": 0}}, "structure": {"origin_choice": 2, "cell": {"a": 3.961, "c": 6.266}, "sites": [["Mg", "2c", 0.25, 0.25, 0.3209], ["Cu", "2a", 0.75, 0.25, 0], ["As", "2c", 0.25, 0.25, 0.7466]], "relaxed_in": "r²SCAN", "starting_structure": "a calculated one from the Materials Project"}, "ground_state": {"method": "r²SCAN", "program": "our DFT code", "energy_above_hull_meV_per_atom": 22, "magnetic_order": "none"}, "notes_on_the_results": {"notes": ["At a charge of 0, with two unpaired electrons and 65% of the atoms' spin on one Ni, it has 5 As at 2.60 to 2.77 Å and 4 Cu at 2.74 to 2.77 Å, where Mg had 5 As at 2.67 to 2.83 Å and 4 Cu at 2.82 Å. At a charge of −1, with one unpaired electron and 85% of the atoms' spin on one Ni, it has 5 As at 2.64 to 2.78 Å and 4 Cu at 2.69 to 2.72 Å, where Mg had 5 As at 2.67 to 2.83 Å and 4 Cu at 2.82 Å. At a charge of −2, it has 3 As at 2.37 to 2.44 Å, 1 Cu at 2.54 Å and 3 Mg at 2.64 to 2.69 Å, where Mg had 5 As at 2.67 to 2.83 Å and 4 Cu at 2.82 Å (of which 3 Cu are now 3.31 to 3.99 Å away and 2 As are now 4.02 Å away), and lies 1.4 Å off the site.", "These energies put the crystal 22 meV per atom above its competing phases of other formulas, which is within the functional's error, so it is taken as level with them, which narrows the chemical potentials' range or fixes them.", "Where Ni has a partly filled d or f shell, its levels are less sure, since r²SCAN misplaces such a shell. That near the conduction-band bottom, and at so high a charge, (−1/−2) may not lie in the gap at all, given the error of the correction for the cell's size.", "With the Fermi level at the valence-band top, the formation energy is 3.61 eV at a charge of +2. By these runs that charge is never stable, and in a larger cell the defect may not keep it.", "At a charge of +1, where it isn't stable, the last carriers may be the band's own, which only so small a cell holds near the defect. The level (0/−1) lies inside r²SCAN's own valence band, and would leave the gap if it moved with that edge to HSE06's. The level (−1/−2) lies inside r²SCAN's own valence band, and would leave the gap if it moved with that edge to HSE06's. The charge −1 is stable by only 0.01 eV, which is within this method's error, so it may not be stable at all. An electron that might trap itself beside it wasn't sought. Only the nearest neighbours are listed, so longer bonds may be left out.", "The remaining notes are on the crystal's structure and ground state.", "Another structure of this formula, in space group Pnma, lies 7 meV per atom below the crystal.", "In r²SCAN, a gap as narrow as this crystal's is often half the real one, or less."]}, "run_times": {"this_property": ["Our DFT code, r²SCAN single point (6 atoms, 96 k-points): 6 s on 4 vCPUs (AMD EPYC).", "Our DFT code, HSE06 single point with band energies, 2 runs (6 atoms, 245 k-points, bands at 5 k-points): 74 s to 1.7 min each on 16 vCPUs (AMD EPYC).", "Our DFT code, r²SCAN single point with band energies (6 atoms, 216 k-points, bands at 4 k-points): 7 s on 4 vCPUs (AMD EPYC).", "Our DFT code, r²SCAN DFPT permittivity and Born charges with their ground state (6 atoms, 108 k-points): 3.4 min on 4 vCPUs (AMD EPYC).", "Our DFT code, r²SCAN DFPT Γ-point phonons with their ground state (6 atoms, 108 k-points): 4.2 min on 4 vCPUs (AMD EPYC).", "pydefect, finite-size charge corrections, 24 runs: 2 to 3 s each on 4 vCPUs (AMD EPYC), summing to 50 s.", "Its runs, timed or not, include those on the perfect crystal, and any on an element, but not those behind its hull of competing phases."]}}